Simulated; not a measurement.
{"formula": "Ti2CN", "space_group": "P4/mmm", "property": "surface energy and work function", "of": {"face": "(1 0 0)", "termination": "half a plane of TiC, with TiN at 1.51 Å beneath it as cut"}, "method": {"name": "r²SCAN on a slab", "program": "dft", "known_error": "In our r²SCAN tests, work functions were 0.2 eV too low on average and up to 0.7 (37 faces of 16 crystals), and five elements' mean surface energies within 21% of measurement; compounds' are untested."}, "notes": ["The surface stress is rough: in our test on one face of a metal, it went from 0.8 to 1.9 N/m with the mesh and the thickness.", "The cut leaves half of one plane on each side, and a face that ends in a whole plane can have very different values.", "The cut breaks 54.1 Ti–Ti (3.02 Å), 15.5 Ti–C (2.14 Å) and 15.5 Ti–N (2.14 Å) bonds per nm², for the two new faces together.", "The slab is bare and stoichiometric. A learned potential (PET-OMat) chose its cut and starting positions, from which r²SCAN relaxed it. A reconstruction may have been missed, and no other thickness was tried."], "caution": "The crystal's structure or ground state is in some doubt; see the notes after the results.", "values": {"surface_energy_J_per_m2": 2.42, "work_function_eV": 3.71, "tensile_surface_stress_averaged_over_directions_N_per_m": 0.9, "outer_atoms_move_out_from_slab_middle_A": {"Ti": -0.28, "C": -0.08}}, "structure": {"cell": {"a": 3.025, "c": 4.275}, "sites": [["Ti", "1a", 0, 0, 0], ["Ti", "1d", 0.5, 0.5, 0.5], ["C", "1b", 0, 0, 0.5], ["N", "1c", 0.5, 0.5, 0]], "relaxed_in": "r²SCAN", "starting_structure": "an ordered model of a disordered alloy, made by putting other elements into a structure from the Materials Project or the Crystallography Open Database and relaxing it with the learned potential PET-OMat", "slab": {"atoms": 40, "thickness_A": 15.1, "surface_cell": {"a": 4.28, "b": 6.05, "gamma": 90.0}}}, "ground_state": {"method": "r²SCAN", "program": "dft", "energy_above_hull_meV_per_atom": 6, "magnetic_order": "none"}, "notes_on_the_results": {"notes": ["The remaining notes are on the crystal's structure and ground state.", "The crystal lies 6 meV per atom above another structure of this formula, one from our own calculations in space group I4_1/amd."]}, "run_times": {"this_property": ["The learned potential PET-OMat, first guess at the structure, which DFT may not use (4 atoms): 8 s on 4 vCPUs (Intel Xeon).", "The learned potential PET-OMat, screening and relaxations of candidate slabs, 3 runs (at most 112 atoms): from 21 s (1 face) to 65 s (12 faces) on 16 vCPUs, summing to 1.9 min.", "r²SCAN relaxation in a fixed cell, 3 runs (cell with vacuum): from 9 s (16 atoms, 144 k-points, 5 steps) to 29 s (40 atoms, 54 k-points, 6 steps) on 16 vCPUs (AMD EPYC), summing to 51 s.", "r²SCAN single point, 3 runs: from 9 s (8 atoms, 2,574 k-points) to 29 s (40 atoms, 117 k-points, cell with vacuum) on 16 vCPUs (AMD EPYC), summing to 59 s.", "r²SCAN single point, 3 runs: from 8 s (4 atoms, 5,184 k-points) to 18 s (16 atoms, 324 k-points, cell with vacuum) on 4 vCPUs (AMD EPYC), summing to 43 s.", "Together these used 63 vCPU-minutes.", "These runs were for 3 cuts of its faces together."]}}